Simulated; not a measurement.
{"formula": "Yb5Pd2", "space_group": "C2/c", "property": "relaxed structure and formation energy", "method": {"name": "r²SCAN", "program": "our DFT code", "known_error": "On alloys and other crystals with few anions or none in our tests, it missed measured formation enthalpies by 0.05 eV per atom and volumes by 1.5% on average. Its competing phases and elements may have used any of our builds. Put on one zero, their energies agreed within 0.13 meV per atom in nine of ten, but about one magnetic run in fifty ended in another state."}, "notes": ["A learned potential took the relaxation's first steps, and DFT finished it. No distortion of lower symmetry was looked for, except any that an order of spins or orbitals brings, so the crystal may be unstable against one.", "The hull is built from a list of measured and predicted phases of these elements, in the same method. Most of those were relaxed by a learned potential and then loosely by DFT, which in a few left the potential's cell as it was.", "In our tests the cohesive energies of 22 transition metals missed by 0.4 eV per atom on average, and a compound carries its elements' errors in proportion.", "The states at the Fermi level are averaged over about 0.1 eV.", "A label such as Yb1 counts that element's sites, in the structure's order.", "The formation energy is relative to fcc Yb and fcc Pd (ferromagnetic in r²SCAN, unlike the real metal; the moments lower that metal by about 10 meV per Pd atom).", "Our list of phases has no other structure of this formula, so none was compared.", "r²SCAN binds trivalent Yb too weakly, by about 0.6 eV for each Yb atom beyond its usual error, and divalent YbCl₂ by 0.4, in our tests against measurement. It also puts Yb's filled 4f levels too high, which narrows the gap of a compound of divalent Yb or closes it."], "structure": {"cell": {"a": 15.99, "b": 6.431, "c": 7.491, "beta": 97.37}, "sites": [["Yb", "4e", 0, 0.0866, 0.25], ["Yb", "8f", 0.0916, 0.386, 0.9208], ["Yb", "8f", 0.2185, 0.0827, 0.316], ["Pd", "8f", 0.1095, 0.2037, 0.5796]], "relaxed_in": "r²SCAN", "before_relaxation": {"source": "a calculated one from the Materials Project", "space_group": "C2/c", "cell": {"a": 16.359, "b": 6.557, "c": 7.581, "beta": 97.37}, "sites": [["Yb", "4e", 0, 0.0794, 0.25], ["Yb", "8f", 0.0908, 0.3878, 0.9196], ["Yb", "8f", 0.217, 0.0814, 0.3191], ["Pd", "8f", 0.1102, 0.2068, 0.5808]]}}, "values": {"formation_energy_eV_per_atom": -0.583, "energy_above_hull_meV_per_atom": 0, "cohesive_energy_eV_per_atom": 3.2, "band_gap_eV": 0.0, "states_at_fermi_level_per_eV_per_atom": 0.84, "unenhanced_sommerfeld_coefficient_mJ_per_K2_per_mol_of_atoms": 1.98, "density_g_per_cm3": 9.37, "volume_Å3_per_atom": 27.28, "magnetic_order": "none", "formation_energy_with_spin_orbit_eV_per_atom": -0.594, "band_gap_with_spin_orbit_eV": 0.0, "states_at_fermi_level_with_spin_orbit_per_eV_per_atom": null, "dimensions_of_bonding": 3, "is_polar": false, "nearest_neighbours_Å": {"Yb–Pd": 2.86}, "neighbours": {"Yb1": "4 Pd (2 at 2.94 and 2 at 2.96 Å) and 6 Yb (2 at 3.47, 2 at 3.54 and 2 at 3.59 Å)", "Yb2": "3 Pd (1 at 2.86, 1 at 2.89 and 1 at 3.42 Å, the nearest two 137° apart) and 9 Yb at 3.54 to 3.89 Å", "Yb3": "3 Pd (1 at 2.90, 1 at 2.96 and 1 at 3.08 Å) and 7 Yb at 3.47 to 3.77 Å", "Pd": "8 Yb at 2.86 to 3.42 Å"}, "lowest_mixture_of_other_formulas": [{"formula": "Yb7Pd3", "space_group": "P6_3mc", "share_of_atoms": 0.714, "formation_energy_eV_per_atom": -0.598, "structure_is_by_analogy": true}, {"formula": "Yb3Pd", "space_group": "Pnma", "share_of_atoms": 0.286, "formation_energy_eV_per_atom": -0.516, "structure_is_from": "the Materials Project"}], "energy_above_that_mixture_meV_per_atom": -8}, "notes_on_the_results": {"notes": ["The values with spin–orbit coupling rest on a further run, with no atom moved. All the others leave it out. In our tests on six compounds, our DFT code and VASP differed by 0.01 eV per atom on average in the coupling's effect on the formation energy. The states vary steeply with energy near the Fermi level, so their average can be far from the density at that level itself.", "The relaxed crystal is itself among the listed phases, one from the Materials Project, and the Materials Project or the COD lists a sample in its space group.", "No lower state came from starting with parallel spins."]}, "run_times": {"relaxation_and_ground_state": ["The learned potential PET-MAD, first guess at the structure, which DFT may not use (14 atoms): 14 s on 4 vCPUs (Intel Xeon).", "Our DFT code, r²SCAN single point, 2 runs (14 atoms): 28 s (100 k-points, light settings) and 65 s (30 k-points, spin-polarised) on 4 vCPUs (AMD EPYC).", "Our DFT code, r²SCAN single point, 3 runs (14 atoms): from 19 s (100 k-points, spin-polarised, light settings) to 27 s (240 k-points) on 16 vCPUs (AMD EPYC), summing to 66 s.", "Our DFT code, r²SCAN relaxation, 2 runs (14 atoms, 100 k-points): 14 s (2 steps) and 26 s (6 steps) on 16 vCPUs (AMD EPYC).", "Our DFT code, r²SCAN single point with band energies (14 atoms, 120 k-points, bands at 172 k-points): 38 s on 16 vCPUs (AMD EPYC).", "Our DFT code, r²SCAN single point with density of states (14 atoms, 50 k-points, 400-point k-mesh for the density of states): 20 s on 16 vCPUs (AMD EPYC).", "Our DFT code, r²SCAN+SOC single point with density of states (14 atoms, 50 k-points, 400-point k-mesh for the density of states): 1.8 min on 16 vCPUs (AMD EPYC).", "Together these used 80 vCPU-minutes."]}}